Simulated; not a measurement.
{"material": "amorphous Si₆₂B₃₀C₈ at 2.505 g/cm³", "nominal_atomic_percent": {"B": 30.0, "C": 8.0, "Si": 62.0}, "how_its_cells_were_made": "Learned potentials (NEPs) cooled 6 melts of about 100 atoms (starting temperature 2600 to 3600 K) at 5.8 to 30 K/ps, at the stated density. Of several coolings of each, the amorphous one of lowest energy was annealed by the learned potential PET-MAD. The amorphous ones were 4 from NEP89 and 2 from the NEP fitted to PBEsol. VASP, in r²SCAN+rVV10 without spin, then relaxed each glass's atoms at 0 K. Springs hindered gas molecules from forming while it was hot. The density is an input. So fast a quench leaves far more dangling bonds than a real film has, and the composition may really crystallise or unmix.", "cell": "Number 4 of 6. One cell's values scatter about the glass's.", "atoms_in_the_cell": {"B": 30, "C": 8, "Si": 62}, "structure": {"method": "A learned potential's quench, last relaxed in r²SCAN+rVV10 by our DFT code.", "cubic_cell_side_angstrom": 11.274, "positions_angstrom": {"B": [[1.72, 0.42, 5.57], [5.15, 0.34, 9.04], [4.73, 7.72, 2.15], [7.05, 0.59, 11.18], [6.91, 2.27, 10.38], [2.16, 1.64, 6.8], [5.24, 4.75, 3.68], [4.83, 11.09, 7.18], [8.53, 1.15, 3.72], [8.65, 2.15, 5.35], [5.19, 6.05, 2.58], [6.34, 7.32, 2.34], [4.2, 8.1, 5.65], [9.15, 0.51, 5.12], [10.2, 5.32, 6.21], [3.16, 0.2, 6.53], [7.53, 6.58, 5.73], [7.77, 1.97, 0.57], [9.3, 10.09, 7.2], [8.94, 0.77, 0.04], [6.78, 0.75, 9.49], [4.24, 8.18, 0.46], [2.2, 10.05, 6.09], [5.86, 8.57, 1.17], [8.89, 6.44, 6.89], [9.77, 5.32, 7.99], [1.16, 9.42, 10.41], [0.51, 2.18, 6.99], [7.81, 2.52, 6.81], [5.38, 5.38, 10.61]], "C": [[1.38, 9.68, 8.94], [8.94, 10.35, 5.75], [1.22, 1.37, 8.11], [9.82, 0.0, 8.08], [2.94, 8.73, 6.43], [4.8, 10.16, 8.49], [0.72, 10.54, 6.15], [6.07, 11.26, 6.19]], "Si": [[1.82, 2.09, 9.64], [5.84, 3.49, 7.23], [2.56, 9.45, 0.63], [5.55, 3.61, 9.63], [10.65, 10.03, 5.0], [3.83, 2.31, 1.02], [7.65, 10.54, 3.14], [10.64, 8.93, 11.25], [8.62, 11.17, 9.55], [8.18, 8.89, 9.74], [0.38, 8.09, 8.41], [7.76, 6.78, 3.7], [6.18, 10.6, 1.35], [1.53, 5.15, 3.81], [1.82, 7.31, 6.83], [5.46, 3.04, 2.58], [3.07, 9.8, 8.0], [8.6, 4.67, 2.96], [8.9, 3.4, 8.38], [3.26, 6.08, 8.38], [4.48, 10.91, 3.04], [3.98, 6.09, 0.88], [10.89, 6.55, 0.38], [9.76, 3.79, 4.82], [7.14, 9.98, 5.36], [8.95, 8.52, 2.61], [0.3, 6.45, 5.26], [3.91, 8.66, 3.71], [11.26, 4.04, 7.39], [4.74, 0.79, 5.15], [2.38, 4.25, 0.46], [0.29, 3.4, 1.32], [0.41, 10.99, 7.96], [9.15, 2.72, 10.6], [1.54, 6.26, 1.78], [1.42, 1.07, 3.71], [3.54, 4.52, 4.69], [7.71, 2.49, 2.49], [10.28, 11.04, 1.06], [2.58, 0.44, 1.73], [7.58, 5.8, 10.91], [0.7, 1.32, 0.34], [4.1, 1.79, 9.99], [11.01, 8.17, 3.69], [6.27, 5.0, 5.43], [9.86, 1.53, 6.92], [6.65, 1.1, 7.57], [1.82, 4.5, 9.4], [3.73, 2.74, 6.17], [11.23, 5.98, 9.4], [6.22, 8.03, 6.29], [7.77, 7.93, 0.61], [4.21, 6.12, 6.25], [9.39, 8.19, 7.85], [7.73, 5.49, 8.51], [1.82, 8.45, 2.64], [10.46, 0.43, 3.29], [6.08, 4.85, 1.22], [0.42, 3.14, 3.61], [9.59, 4.63, 0.82], [4.73, 7.2, 9.96], [5.99, 8.67, 8.58]]}}, "density": {"method": "It's an input.", "g_per_cm3": 2.51}, "pressure": {"method": "The static pressure at that density, in r²SCAN+rVV10 by our DFT code.", "known_error": "It was within 1.5 GPa of VASP's in 19 films. It depends on the quench, and isn't a prediction of a deposited film's stress.", "gpa": 0.0}, "thermal_conductivity": {"method": "Calculated by the harmonic theory of Allen and Feldman, in r²SCAN+rVV10 without spin, by our plane-wave PAW DFT code. That relaxed the cell's atoms again at its volume, to 0.003 eV/Å, and found its force constants by perturbation theory, at 500 eV and the k-point (¼, ¼, ¼). They were interpolated to 4×4×4 wavevectors. The long-ranged forces of the Born charges are left out in this cell, where the filled and empty levels at that k-point, which may be a defect's, lie within 0.5 eV, and the levels there are smeared by 0.05 eV. A mode's diffusivity sums its couplings to the others by the heat flux, and we gave that sum's delta function a Gaussian's standard deviation of 1.3 meV, which is four spacings of the lower half of the modes. The modes have Bose–Einstein statistics, and the structure is frozen at every temperature. Anharmonicity, the long free paths of sound waves, any electrons' heat and a film's interfaces are left out.", "known_error": "It failed its check, and can read far too low. For 17 films of silicon nitride, silicon and carbon at room temperature, it gave a median 0.7 of the measured value, and 0.4 to 1.0 for eight in ten. It told them apart no better than one constant does. Hydrogenated silicon came out at a third of the measured value, and a bulk diamond-like carbon at under a tenth. Three carbon films read 0.8 to 1.5 at room temperature, and 0.4 to 0.9 at 100 K.", "at_300_k_w_per_m_k": 0.755, "along_x_y_and_z_at_300_k_w_per_m_k": [0.731, 0.749, 0.786], "by_temperature_w_per_m_k": {"100 K": 0.408, "150 K": 0.564, "200 K": 0.659, "250 K": 0.718, "300 K": 0.755, "400 K": 0.798, "500 K": 0.82, "600 K": 0.833}}, "run_times": ["r²SCAN+rVV10 relaxation, perturbation theory and Allen–Feldman sums in our DFT code (100 atoms): 530 s on 16 vCPUs (AMD EPYC)."]}